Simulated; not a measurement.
{"formula": "MoTe2", "space_group": "P6_3/mmc", "property": "point defect", "of": {"defect": "W on Mo's site"}, "method": {"name": "HSE06 supercell at one k-point, with the atoms relaxed from where r²SCAN+rVV10 left them after a search in PBEsol, and corrected for its size, with r²SCAN+rVV10's changes of energy in a larger supercell of 114 atoms", "program": "VASP 6.6.1, with our DFT code for the band gap and the permittivities, and pydefect 0.10.1 for the correction", "known_error": "This sort of defect wasn't checked systematically, but donors' levels deeper than 0.1 eV were 0.3 eV from measured ones on average, and anion vacancies' 0.5 eV; those tests had no larger supercell and no relaxation in the hybrid."}, "notes": ["Charges from +2 to 0 were calculated, in a supercell of 54 atoms whose images lie 10.6 Å apart. There, at one mean-value k-point, away from Γ, VASP relaxed nine defect structures with PBEsol, and then, with r²SCAN+rVV10, the best at each charge that the defect held. A relaxation stops, often at its first step in the second functional, once it is predicted to gain under 4 meV more in the first or 8 meV in the second, and that gain is counted. One that runs out of steps may have up to 50 meV left. The size correction (after Kumagai and Oba) uses a static permittivity of 9 to 20 by axis.", "Only the nearest neighbours are listed, so longer bonds may be left out.", "The remaining notes are on the crystal's structure and ground state.", "Without spin–orbit coupling, a narrow gap in r²SCAN+rVV10 of a compound of Sb, Te, Hg or Tl can be too wide as well as too narrow."], "caution": "Some of these results are doubtful; see the notes after them.", "structure": {"cell": {"a": 3.542, "c": 14.18}, "sites": [["Mo", "2c", "1/3", "2/3", 0.25], ["Te", "4f", "1/3", "2/3", 0.6234]], "relaxed_in": "r²SCAN+rVV10", "starting_structure": "a measured one from the Crystallography Open Database"}, "values": {"host_band_gap_eV": 1.21, "stable_charges": [0], "further_charges_may_be_stable": true, "transition_levels": []}, "ground_state": {"method": "r²SCAN+rVV10", "program": "our DFT code", "energy_above_hull_meV_per_atom": 0, "magnetic_order": "none"}, "notes_on_the_results": {"notes": ["VASP then relaxed the perfect cell and one of the defect's structures in HSE06, on the same lattice but without dispersion forces. The perfect cell's atoms moved by up to 0.02 Å, which gained 0.18 eV, and the defect's structures were given the same moves beforehand. The valence-band top is the perfect cell's highest level, moved by r²SCAN's step from its k-point to the true top. The gap of 1.21 eV is HSE06's by our DFT code on r²SCAN's structure, plus the 0.02 eV by which relaxing widened it at the cell's k-point. These values leave out spin–orbit coupling, which narrows the ground state's gap by 0.02 eV.", "With r²SCAN+rVV10, VASP also relaxed the states that are stable or nearly so in a larger supercell, of 114 atoms whose images lie 15.4 Å apart, and corrected them likewise. That changed their energies by −0.01 eV at 0. HSE06 wasn't run in that cell, and its energies at those charges are given the same changes.", "The defect is neutral at every Fermi level, with no level found in the gap. No positive state was found to be stable in the gap. No negative state was found to be stable in the gap.", "Counting from the valence-band top, the study from r²SCAN+rVV10's energies, in HSE06's gap of 1.19 eV on r²SCAN's structure, has no level in the gap.", "At a charge of 0, it has 6 Te at 2.70 Å, where Mo had 6 Te at 2.70 Å.", "The defect's own relaxation in HSE06 gained 0.00 eV at 0.", "Where W has a partly filled d or f shell, its levels are less sure, since its starting structures and spins are r²SCAN's, and a hybrid too can misplace such a shell. No run was made at a negative charge, since the search stops where PBEsol shows no level of the defect's own for more electrons, so such a state isn't ruled out."]}, "run_times": {"this_property": ["Our DFT code, r²SCAN single point, 2 runs (6 atoms): 9 s (363 k-points) and 11 s (98 k-points) on 4 vCPUs.", "Our DFT code, r²SCAN single point with band energies, 3 runs (6 atoms): from 5 s (243 k-points, bands at 14 k-points) to 10 s (243 k-points, bands at 91 k-points) on 4 vCPUs, summing to 21 s.", "Our DFT code, HSE06 single point with band energies (6 atoms, 128 k-points, bands at 3 k-points): 39 s on 16 vCPUs (AMD EPYC).", "Our DFT code, HSE06 single point (6 atoms, 128 k-points): 21 s on 16 vCPUs (AMD EPYC).", "Our DFT code, r²SCAN DFPT Γ-point phonons, permittivity and Born charges with their ground state (6 atoms, 243 k-points, 243-point k-mesh for the density and further k-points of its own for the field's response): 24 s on 16 vCPUs (AMD EPYC).", "pydefect, finite-size charge corrections, 3 runs: 2 to 3 s each on 4 vCPUs, summing to 8 s.", "Its runs, timed or not, include those on the perfect crystal, and the semilocal search for the defect's structures."]}}